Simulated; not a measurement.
{"formula": "BaZn2Al6", "space_group": "P4/mmm", "property": "optical response and colour of a metal", "method": {"name": "r²SCAN", "program": "dft", "known_error": "In our tests on 21 metals, its reflectance near 633 nm missed the measured one by 4 percentage points in the median, but by 19 to 28 in copper, TiN and AuAl₂, and in an earlier test by 38 in VN."}, "notes": ["The spectrum is that of independent particles, without local fields or spin–orbit coupling. The free electrons' damping isn't calculated, but taken as 0.1 eV. The transitions between bands are smeared by 0.1 eV, and their lifetimes, which would smooth peaks and dips, are left out.", "A reflectance is a flat surface's at normal incidence, and the colour is that of its mirror reflection in daylight. They and ε are means over polarisations. The film is free-standing and has that mean ε, and the sunlight is AM1.5G. The sphere is far smaller than the wavelength, and a value for a range is a mean over photon energy.", "The lowest plasmon is taken as the first energy at which ε₁ rises through zero with an ε₂ under 2, or under 5 if that zero is sharp. The strongest peak of energy loss can lie far higher. Over 8 eV ε₁ often grazes zero, so the plasmon can be many eV wide, and another zero could have counted. Its energy hasn't been tested against measurement."], "values": {"unscreened_plasma_energy_of_free_electrons_eV": 7.03, "least_unscreened_plasma_energy_over_polarisations_eV": 3.72, "polarisation_of_plasmon_and_onset": "across c", "lowest_plasmon_eV": 12.52, "interband_onset_eV": null, "reflectance_percent": {"450 nm": 81, "550 nm": 79, "633 nm": 77, "650 nm": 77}, "permittivity_at_633_nm": {"ε1": -24, "ε2": 37}, "interband_ε2": {"0.5 eV": 80, "0.75 eV": 64, "1 eV": 51, "1.25 eV": 43, "1.5 eV": 33, "2 eV": 34, "3 eV": 10, "5 eV": 2.7}, "plasmonic_quality_−ε1/ε2_at_633_nm": 0.66, "colour_CIELAB": {"L*": 91, "a*": 0, "b*": -1, "C*": 1}, "sunlight_absorbed_by_an_opaque_piece_percent": 22, "daylight_through_a_10_nm_film_percent": 12, "width_of_hyperbolic_range_eV": 0.0, "absorption_of_a_small_sphere_in_water_um2_per_um3": {"400 to 700 nm": 6.4, "700 to 1350 nm": 2.1}, "mean_interband_ε2_from_800_to_2500_nm": 53}, "structure": {"cell": {"a": 4.706, "c": 8.068}, "sites": [["Ba", "1a", 0, 0, 0], ["Zn", "2h", 0.5, 0.5, 0.1591], ["Al", "1b", 0, 0, 0.5], ["Al", "1d", 0.5, 0.5, 0.5], ["Al", "4i", 0, 0.5, 0.3232]], "relaxed_in": "r²SCAN", "starting_structure": "a calculated one from the Alexandria database"}, "ground_state": {"method": "r²SCAN", "program": "dft", "energy_above_hull_meV_per_atom": 65, "magnetic_order": "none"}, "notes_on_the_results": {"notes": ["The free electrons' plasma energy is 7.03 eV (8.2 across c and 3.7 along c). The plasmon is given for light polarised across c, where the crystal conducts best. With the transitions between bands, the lowest plasmon lies at 12.52 eV, where that polarisation's ε₁ rises through zero and ε₂, with the free electrons' part, is 0.26.", "For light polarised across c, the ε₂ of the transitions between bands is already over 1 at 0.3 eV, the lowest energy that is looked at, so no onset is given. A clear window, in which it stays under 1 just above the plasmon, is looked for only where the plasmon lies under 5 eV.", "At 633 nm, by axis, ε is −33 + 29i across c and −7.1 + 52i along c. Depending on the polarisation, it reflects 81% across c and 70% along c, a contrast of 11 points.", "The absorption of a small sphere of it in water has no strong, clear peak between 0.5 and 5 eV, but rises to 73 μm² per μm³ by 5 eV. The sphere's plasmon needs ε₁ near −3.5 and a small ε₂.", "From 0.51 eV to 1.89 eV, ε₁ is negative for one polarisation and positive for another. But to count as hyperbolic it has to be larger in size than ε₂ in both, and no such range is 0.05 eV wide. Within that stretch it comes nearest at 0.68 eV, where ε is −142 + 105i across c and 26 + 42i along c."]}, "run_times": {"this_property": ["r²SCAN single point with independent-particle optics (9 atoms, 384 k-points, 192-point k-mesh for the optics, 85 bands, k·p interpolation between the k-points): 51 s on 4 vCPUs (AMD EPYC)."]}}